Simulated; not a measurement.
{"formula": "BAs", "crystal": "BAs", "space_group": "F-43m", "property": "how much a point defect lowers the lattice thermal conductivity", "of": {"defect": "H between the atoms", "charge": -1, "unpaired_electrons": 0, "masses_amu": {"H": 1.0}, "1e20_per_cm3_as_percent_of_the_atoms": 0.14}, "series": ["Defects between the atoms in BAs, at a charge of −1, as scatterers of heat", "H between the atoms in BAs, at each charge, as a scatterer of heat", "H between the atoms in different crystals, at a charge of −1, as a scatterer of heat"], "method": {"programs": "VASP 6.6.1 for the forces, phono3py 4.13 for three-phonon scattering and the Boltzmann equation, FourPhonon 1.3 for four-phonon scattering, and our own scripts for the sum over the three lowest branches, isotope scattering (by Tamura's formula), relaxations, force constants and T-matrix", "steps": ["The defect's spin and starting structure were taken from a separate search of ours in VASP, among several structures. By that search's energies in r²SCAN, set against HSE06's band edges, this is its stable charge for Fermi levels from 1.06 to 1.83 eV above the valence-band top, in a gap of 1.83 eV.", "It was relaxed in r²SCAN in supercells of 64 and 216 sites, and from r²SCAN's structure in HSE06 and in PBEsol in 64, each at that method's own lattice constants, in a uniform background charge. Since one k-point can distort a defect in the small supercell, r²SCAN relaxed it there with 4 symmetric ones, and the force that one alone then leaves was taken out of the other two methods' relaxations. Its distances and stretching constants are given for the large supercell in r²SCAN, and for the small one in the other two.", "In each of those, force constants were calculated for the guest and its first neighbours, and for any far-moved or spin-bearing atoms and their neighbours, by moves of ±0.02 Å, with symmetry used for equivalent atoms. HSE06 and PBEsol take the change from the small supercell to the large one from r²SCAN. Further out, to about 9 Å, the change in the force constants comes from the defect's strain and the pure crystal's third-order constants.", "Each phonon's rate of scattering is the T-matrix's, which holds to all orders for one defect in an endless crystal (after Mingo and others, 2010). It's averaged over the defect's orientations, multiplied by the concentration, and added to the phonon's other rates. A rate that is given for a frequency is a weighted mean over the phonons within about 12% of it, each scaled to it as the fourth power (or within about 20% and as the square, for the pure crystal's). So near a sharp resonance it can be far from the rate at that very frequency. Mass and bonds interfere, so their separate parts don't add up to the whole. A resonance here is a frequency at which one scattering channel's phase shift rises through an odd multiple of π/2, where that channel scatters as strongly as it can. It may be sharp or very broad, and is counted only if the shift goes on by at least 0.1π before it falls back. The shifts are found with the crystal's spectrum smoothed over about 0.2% of its highest frequency, so a resonance that needs a sharper feature of that spectrum, such as a flat band's edge, isn't counted. In 200 tests on coarser grids of frequencies and wavevectors, 96% gave the same result within 3%. In the others the lowest resonance moved by up to 60%, or was found on only one grid.", "The pure crystal was relaxed in each method, at 0 K and with no thermal expansion. HSE06's was relaxed in r²SCAN with the hybrid's change in the forces and stress added, as found in a supercell of 64 atoms.", "Its harmonic force constants come from moving each atom by ±0.02 Å, in r²SCAN in a supercell of 216 atoms. HSE06's and PBEsol's are those, plus the method's own difference from r²SCAN in 64 atoms. Each supercell has one k-point, away from Γ, and a cutoff of 420 eV. The dipoles' long-range part has VASP's Born charges in PBEsol, and the electronic permittivity in r²SCAN from our DFT code.", "Its third- and fourth-order constants were fitted to the forces in small, randomly shaken supercells, in r²SCAN and in PBEsol. HSE06 has no fit of its own. It takes r²SCAN's, with the third order multiplied by 1.04, the ratio of the two methods' cubic forces in one shaken supercell.", "The conductivity is the lattice's alone, with three-phonon, four-phonon and natural isotope scattering, and is a mean over directions unless one is named. Relaxation times were summed over a mesh of 29,791 wavevectors, except in the three lowest branches, which our own script summed over 6,000 distinct ones that crowd towards Γ. There the three- and four-phonon rates are interpolated, with the three-phonon ones near Γ calculated on meshes two and four times as fine. For longer waves than were calculated, both are taken to fall as the square of the frequency. What the full solution of the Boltzmann equation adds to the relaxation times' result was taken from a mesh of 9,261 wavevectors, and the tunnelling between branches was added."], "known_error": "This method missed our pass mark against measurements at 300 K. For 11 impurities that give few free carriers, r²SCAN's added thermal resistivity is typically off by a factor of 1.6, either way, where the mark was 1.5. The worst three are off by 2.5 to 3, and the conductivity itself typically by 22%. Of 21 pairs of their samples that differ clearly, 15 are in the right order. A twelfth impurity gave no result. No interstitial is in that check. It's much worse for dopants that give free carriers. For five in Si, 3C-SiC and GaN, the measured added resistivity is typically four times r²SCAN's, and can be far more, probably because the carriers' own scattering is left out. So these values aren't those of a crystal with that many free carriers. The change in the force constants is cut off beyond the nearest atoms, in every method alike. Against r²SCAN's own forces for a frozen sound wave, on ten dopants, that put the bonds' part of the scattering off by about 10% in the middle of the acoustic band, and by a typical factor of 1.5 (2.7 at worst) at the lowest frequencies tested, either way. Against published calculations of 12 defects, r²SCAN's added resistivity is within 40% for nine. For three shallow dopants it's about two to four times smaller than theirs, which we haven't explained."}, "results": {"r²SCAN": {"mean_conductivity_at_300_K_without_free_carriers_W_per_m_K": {"pure": 1450, "1e17 per cm³": 1430, "1e18 per cm³": 1280, "1e19 per cm³": 674, "1e20 per cm³": 187, "1e21 per cm³": 63.6}, "defects_per_cm3_that_lower_it_by": {"a tenth": 8.4e+17, "half": 8.6e+18}, "with_1e20_defects_per_cm3": {"fall_at_300_K_percent": 87, "added_thermal_resistivity_at_300_K_m_K_per_kW": 4.6, "conductivity_at_300_K_with_part_of_the_scattering_W_per_m_K": {"the change of the bonds alone, as if the guest had no mass": 188}, "other_conductivities_W_per_m_K": {"at 200 K": {"pure": 2620, "with_defects": 250}, "at 400 K": {"pure": 882, "with_defects": 158}, "at 600 K": {"pure": 435, "with_defects": 125}, "with boundaries that limit free paths to 20 nm, at 300 K": {"pure": 24.7, "with_defects": 20.3}, "with boundaries that limit free paths to 100 nm, at 300 K": {"pure": 111, "with_defects": 58.6}, "with boundaries that limit free paths to 1000 nm, at 300 K": {"pure": 617, "with_defects": 121}}, "below_which_half_of_the_heat_is_carried_by_relaxation_times_at_300_K": {"frequency_THz": {"pure": 5.7}, "free_path_nm": {"pure": 870}}, "mean_scattering_rates_of_phonons_at_300_K_per_ns": {"1.5 THz": {"by_the_defects": 0.19, "by_their_bonds_alone": 0.19, "in_the_pure_crystal": 3.8}, "2 THz": {"by_the_defects": 0.66, "by_their_bonds_alone": 0.65, "in_the_pure_crystal": 7.9}, "3 THz": {"by_the_defects": 5.2, "by_their_bonds_alone": 5.2, "in_the_pure_crystal": 8.1}, "4 THz": {"by_the_defects": 33, "by_their_bonds_alone": 33, "in_the_pure_crystal": 4.7}, "6 THz": {"by_the_defects": 40, "by_their_bonds_alone": 40, "in_the_pure_crystal": 3.8}, "8 THz": {"by_the_defects": 32, "by_their_bonds_alone": 31, "in_the_pure_crystal": 9.2}}}, "lowest_resonance": "none up to 8.8 THz, below which over 90% of the pure crystal's heat is carried", "the_guest's_neighbours": [{"to": "1 B", "distance_Å": 1.2, "stretching_constant_eV_per_Å2": 16.7}, {"to": "3 B", "distance_Å": 2.21, "stretching_constant_eV_per_Å2": 0.3}, {"to": "3 As", "distance_Å": 2.33, "stretching_constant_eV_per_Å2": 2.1}, {"to": "3 As", "distance_Å": 2.51, "stretching_constant_eV_per_Å2": 0.7}], "principal_stiffnesses_against_moving_that_atom_alone_eV_per_Å2": {"H": [5.1, 5.1, 20.6]}}, "HSE06": {"mean_conductivity_at_300_K_without_free_carriers_W_per_m_K": {"pure": 1620, "1e17 per cm³": 1590, "1e18 per cm³": 1410, "1e19 per cm³": 714, "1e20 per cm³": 195, "1e21 per cm³": 66.9}, "defects_per_cm3_that_lower_it_by": {"a tenth": 7.5e+17, "half": 7.6e+18}, "with_1e20_defects_per_cm3": {"fall_at_300_K_percent": 88, "added_thermal_resistivity_at_300_K_m_K_per_kW": 4.5, "conductivity_at_300_K_with_part_of_the_scattering_W_per_m_K": {"the change of the bonds alone, as if the guest had no mass": 196}, "other_conductivities_W_per_m_K": {"at 200 K": {"pure": 2810, "with_defects": 264}, "at 400 K": {"pure": 1010, "with_defects": 165}, "at 600 K": {"pure": 505, "with_defects": 131}, "with boundaries that limit free paths to 20 nm, at 300 K": {"pure": 25.3, "with_defects": 20.7}, "with boundaries that limit free paths to 100 nm, at 300 K": {"pure": 114, "with_defects": 59.7}, "with boundaries that limit free paths to 1000 nm, at 300 K": {"pure": 657, "with_defects": 124}}, "below_which_half_of_the_heat_is_carried_by_relaxation_times_at_300_K": {"frequency_THz": {"pure": 5.8}, "free_path_nm": {"pure": 960}}, "mean_scattering_rates_of_phonons_at_300_K_per_ns": {"1.5 THz": {"by_the_defects": 0.17, "by_their_bonds_alone": 0.17, "in_the_pure_crystal": 3.2}, "2 THz": {"by_the_defects": 0.6, "by_their_bonds_alone": 0.6, "in_the_pure_crystal": 6.8}, "3 THz": {"by_the_defects": 4.9, "by_their_bonds_alone": 4.9, "in_the_pure_crystal": 7.6}, "4 THz": {"by_the_defects": 33, "by_their_bonds_alone": 33, "in_the_pure_crystal": 4.7}, "6 THz": {"by_the_defects": 42, "by_their_bonds_alone": 41, "in_the_pure_crystal": 3.5}, "8 THz": {"by_the_defects": 32, "by_their_bonds_alone": 32, "in_the_pure_crystal": 8.4}}}, "lowest_resonance": "none up to 8.9 THz, below which over 90% of the pure crystal's heat is carried", "the_guest's_neighbours": [{"to": "1 B", "distance_Å": 1.2, "stretching_constant_eV_per_Å2": 16.4}, {"to": "3 B", "distance_Å": 2.19, "stretching_constant_eV_per_Å2": 0.3}, {"to": "3 As", "distance_Å": 2.33, "stretching_constant_eV_per_Å2": 2.0}, {"to": "3 As", "distance_Å": 2.49, "stretching_constant_eV_per_Å2": 0.7}], "principal_stiffnesses_against_moving_that_atom_alone_eV_per_Å2": {"H": [5.2, 5.2, 20.8]}}, "PBEsol": {"mean_conductivity_at_300_K_without_free_carriers_W_per_m_K": {"pure": 1250, "1e17 per cm³": 1230, "1e18 per cm³": 1120, "1e19 per cm³": 635, "1e20 per cm³": 186, "1e21 per cm³": 61.7}, "defects_per_cm3_that_lower_it_by": {"a tenth": 1e+18, "half": 1e+19}, "with_1e20_defects_per_cm3": {"fall_at_300_K_percent": 85, "added_thermal_resistivity_at_300_K_m_K_per_kW": 4.6, "conductivity_at_300_K_with_part_of_the_scattering_W_per_m_K": {"the change of the bonds alone, as if the guest had no mass": 186}, "other_conductivities_W_per_m_K": {"at 200 K": {"pure": 2250, "with_defects": 249}, "at 400 K": {"pure": 770, "with_defects": 156}, "at 600 K": {"pure": 382, "with_defects": 121}, "with boundaries that limit free paths to 20 nm, at 300 K": {"pure": 24.3, "with_defects": 20.0}, "with boundaries that limit free paths to 100 nm, at 300 K": {"pure": 108, "with_defects": 57.6}, "with boundaries that limit free paths to 1000 nm, at 300 K": {"pure": 569, "with_defects": 119}}, "below_which_half_of_the_heat_is_carried_by_relaxation_times_at_300_K": {"frequency_THz": {"pure": 5.4}, "free_path_nm": {"pure": 840}}, "mean_scattering_rates_of_phonons_at_300_K_per_ns": {"1.5 THz": {"by_the_defects": 0.26, "by_their_bonds_alone": 0.26, "in_the_pure_crystal": 3.5}, "2 THz": {"by_the_defects": 0.9, "by_their_bonds_alone": 0.9, "in_the_pure_crystal": 7.3}, "3 THz": {"by_the_defects": 7.3, "by_their_bonds_alone": 7.2, "in_the_pure_crystal": 6.9}, "4 THz": {"by_the_defects": 36, "by_their_bonds_alone": 36, "in_the_pure_crystal": 4.9}, "6 THz": {"by_the_defects": 35, "by_their_bonds_alone": 35, "in_the_pure_crystal": 4.0}, "8 THz": {"by_the_defects": 31, "by_their_bonds_alone": 31, "in_the_pure_crystal": 11}}}, "lowest_resonance": "none up to 8.4 THz, below which over 90% of the pure crystal's heat is carried", "the_guest's_neighbours": [{"to": "1 B", "distance_Å": 1.24, "stretching_constant_eV_per_Å2": 13.1}, {"to": "3 B", "distance_Å": 2.19, "stretching_constant_eV_per_Å2": 0.1}, {"to": "3 As", "distance_Å": 2.33, "stretching_constant_eV_per_Å2": 2.0}, {"to": "3 As", "distance_Å": 2.51, "stretching_constant_eV_per_Å2": 0.7}], "principal_stiffnesses_against_moving_that_atom_alone_eV_per_Å2": {"H": [4.6, 4.6, 17.3]}}}, "agreement": "At 300 K, 1e20 of these defects per cm³ lower the mean conductivity by 87% in r²SCAN, 88% in HSE06 and 85% in PBEsol. So the methods agree closely on the added resistivity, whose largest value is 1.03 times the smallest. None of them has a resonance in the range that was searched.", "structure": {"host": {"cell_in_Å": {"r²SCAN": {"a": 4.787}, "HSE06": {"a": 4.768}, "PBEsol": {"a": 4.778}}, "sites_in_r²SCAN": [["B", "4a", 0.0, 0.0, 0.0], ["As", "4c", 0.25, 0.25, 0.25]], "starting_structure": "a measured one from the Crystallography Open Database"}, "the_guest's_place_in_r²SCAN_as_fractions_of_the_cell": [0.228, 0.272, 0.728], "nearby_atoms_in_r²SCAN_in_Å_from_the_guest_with_x_along_a_and_y_in_the_plane_of_a_and_b": [["H", 0.0, 0.0, 0.0], ["B", -0.69, 0.69, -0.69], ["B", -1.12, -1.35, 1.35], ["B", 1.35, 1.12, 1.35], ["B", 1.35, -1.35, -1.12], ["As", -2.32, -0.15, 0.15], ["As", 0.15, 2.32, 0.15], ["As", 0.15, -0.15, -2.32], ["As", 0.1, -0.1, 2.51], ["As", 0.1, -2.51, 0.1], ["As", 2.5, -0.1, 0.1]]}, "notes": {"on all the methods": ["These values are for this defect alone, spread at random, with no clusters or precipitates. The higher concentrations may be far more than the crystal can dissolve.", "A charged defect comes with free carriers or with other defects that balance its charge, and their own scattering is left out, as is any heat that carriers conduct. For a shallow dopant, the free carriers can scatter more than the dopant does.", "Spin–orbit coupling is left out.", "In r²SCAN, the added resistivity at 1e20 per cm³ changes by 3.3% without the finest mesh of wavevectors, by relaxation times.", "In the small supercell, one k-point leaves a force of up to 0.17 eV/Å in r²SCAN on the structure that was relaxed with several. So the defect feels its periodic images strongly there, and the other methods' differences from r²SCAN are less sure.", "The pure crystal's own force constants and scattering rates were calculated once beforehand, in 80 core-hours, which the runs below leave out.", "VASP prints its BRMIX warning once in a charged cell's first, rough run, since that starts from neutral atoms' density. That one is harmless."], "on r²SCAN": ["Left free, it lost some of the symmetry of r²SCAN's structure in the small supercell, but gained under 1 meV by that. The single k-point lacks that symmetry too and is the likely cause, so it was relaxed again with the symmetry held, and that is the structure used."]}, "run_times": ["r²SCAN relaxation in VASP, 3 runs (65 to 217 atoms): 233 to 626 s each on 32 vCPUs (AMD EPYC).", "r²SCAN relaxation in VASP (65 atoms): 50 s on 16 vCPUs (AMD EPYC).", "r²SCAN force constants in VASP (65 atoms): 756 s on 16 vCPUs (Intel Xeon).", "the change in the force constants, and the supercell's stability, 4 runs: 1 to 3 s each on 4 vCPUs (AMD EPYC).", "r²SCAN force constants in VASP, 3 runs (217 atoms): 943 to 1,617 s each on 32 vCPUs (AMD EPYC).", "the T-matrix, and the Boltzmann equation in phono3py, 3 runs: 251 to 310 s each on 16 vCPUs (Intel Xeon).", "the scattering's phase shifts, for any resonances, 3 runs: 62 to 92 s each on 16 vCPUs (AMD EPYC, Intel Xeon).", "HSE06 relaxation in VASP (65 atoms): 189 s on 16 vCPUs (Intel Xeon).", "HSE06 force constants in VASP (65 atoms): 2,475 s on 16 vCPUs (AMD EPYC).", "PBEsol relaxation in VASP (65 atoms): 33 s on 16 vCPUs (Intel Xeon).", "PBEsol force constants in VASP (65 atoms): 359 s on 16 vCPUs (AMD EPYC)."]}